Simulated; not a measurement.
{"formula": "NbV2Ga2", "space_group": "C2/m", "property": "electric field gradients and quadrupole couplings", "method": {"name": "r²SCAN", "program": "dft", "known_error": "In our tests on 74 crystals, 83 quadrupole couplings of various elements lay typically 10% from the measured ones, and within 25% four times in five, though small ones can be far off."}, "notes": ["The gradients are for atoms at rest. Vzz is the tensor's principal value of largest size. A coupling is the size of eQVzz/h, for the isotope's tabulated quadrupole moment Q (Stone, IAEA, INDC(NDS)-0833, 2021)."], "caution": "Some of these results are doubtful; see the notes after them.", "values": {"sites": {"Nb": {"Vzz_1e21_V_per_m2": 9.55, "asymmetry": 0.36, "isotope": "93Nb", "quadrupole_coupling_size_MHz": 73.9, "highest_NQR_line_MHz": 12.2}, "V": {"Vzz_1e21_V_per_m2": -1.16, "asymmetry": 0.64, "isotope": "51V", "quadrupole_coupling_size_MHz": 1.46, "highest_NQR_line_MHz": 0.3}, "Ga": {"Vzz_1e21_V_per_m2": -7.94, "asymmetry": 0.6, "Vzz_axis": "at 43° to its shortest bond (to V)", "isotope": "69Ga", "quadrupole_coupling_size_MHz": 32.8, "highest_NQR_line_MHz": 17.4}}}, "structure": {"cell": {"a": 9.005, "b": 3.407, "c": 6.578, "beta": 132.53}, "sites": [["Nb", "2a", 0, 0, 0], ["V", "4i", 0.4001, 0, 0.6159], ["Ga", "4i", 0.1846, 0, 0.7708]], "relaxed_in": "r²SCAN", "starting_structure": "a calculated one from the Alexandria database"}, "ground_state": {"method": "r²SCAN", "program": "dft", "energy_above_hull_meV_per_atom": 100, "magnetic_order": "none"}, "notes_on_the_results": {"notes": ["By Löwdin's projections, Ga's p orbital along the axis of Vzz holds 0.94 electrons, and the two across it 0.76 each on average. These counts move charge from anions to cations, so they compare only between sites with like neighbours, and to about 0.03 electron. In our tests an imbalance of under 0.2 electron followed the gradient poorly.", "At Nb and V, a coarser mesh of k-points may change the gradient by up to a quarter, or by 0.04 × 10²¹ V/m² where it is small."]}, "run_times": {"this_property": ["r²SCAN single point with electric field gradients, 2 runs (5 atoms): 6 s (2,560 k-points) and 27 s (5,616 k-points) on 16 vCPUs.", "r²SCAN single point (5 atoms, 1,296 k-points): 54 s on 4 vCPUs (Intel Xeon).", "Together these used 12 vCPU-minutes."]}}